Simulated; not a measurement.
{"formula": "C12H10CoN6O6", "space_group": "P2_1/c", "property": "one free layer's structure and bands, and the energy to peel it off the crystal", "method": {"name": "r²SCAN+rVV10, with HSE06 for the gap that is marked so", "program": "dft", "known_error": "Layers with moments or a Hubbard U are all but untested against measurement, and in our tests of r²SCAN+rVV10 on others its exfoliation energies lay within the wide scatter of measurements for three crystals and 35% under the one measurement for a fourth, the gaps of 11 monolayers were on average a fifth narrower than tunnelling spectra give on a substrate (which itself narrows them), and the ionisation energies of three dichalcogenides were within 0.15 eV of the usual values on a substrate, so that with the narrow gaps their affinities came out 0.4 to 0.6 eV too large, while wide-gap BN's ionisation energy was 1.5 eV too small. Those tests were all without HSE06."}, "notes": ["The layers touch through hydrogen atoms and may be held by hydrogen bonds, which hold none of the crystals in our tests.", "Here k is in the reciprocal vectors of the layer's cell.", "The layer's values leave out spin–orbit coupling.", "The free layer keeps the order of spins that it has within the crystal, and no other was tried.", "The shortest contact between the crystal's layers is O–H.", "The layer was relaxed with about 14 Å of vacuum between its images, keeping its symmetry, and wasn't tested for distortions or unstable vibrations. Its cell is converged to about 0.3% by its stress, with any steps made between relaxations in fixed cells.", "The space group and the ground state are the bulk crystal's, as are the sizes of the errors in the later notes, though their warnings about the method hold for the layer too.", "The remaining notes are on the crystal's structure and ground state.", "Without a U, the gap in r²SCAN+rVV10 of a compound with moments on an open d shell can be several times too narrow.", "r²SCAN+rVV10 can choose the wrong magnetic order, or give one to a crystal that really has none."], "caution": "Some of these results are doubtful; see the notes after them.", "structure": {"free_layer": {"layer_group_in_its_standard_setting": "p-1", "cell": {"a": 7.094, "b": 10.279, "gamma": 100.33}, "columns": ["element", "x", "y", "height_Å", "moment_within_its_sphere_μB"], "atoms": [["Co", 0.0, 0.0, 0.0, 2.57], ["C", 0.6324, 0.0722, -1.204, 0.0], ["C", 0.1906, 0.2763, -0.469, 0.0], ["C", 0.2624, 0.7956, -0.347, 0.0], ["C", 0.3532, 0.3901, -0.24, 0.0], ["C", 0.5443, 0.3756, -0.144, 0.0], ["C", 0.3117, 0.5163, -0.095, 0.0], ["C", 0.6883, 0.4837, 0.095, 0.0], ["C", 0.4557, 0.6244, 0.144, 0.0], ["C", 0.6469, 0.6099, 0.24, 0.0], ["C", 0.7376, 0.2044, 0.347, 0.0], ["C", 0.8094, 0.7237, 0.469, 0.0], ["C", 0.3676, 0.9278, 1.204, 0.0], ["O", 0.0358, 0.0385, -2.104, 0.02], ["O", 0.0803, 0.2884, -1.415, 0.0], ["O", 0.8205, 0.8205, -0.332, 0.04], ["O", 0.1795, 0.1795, 0.332, 0.04], ["O", 0.9197, 0.7116, 1.415, 0.0], ["O", 0.9642, 0.9615, 2.104, 0.02], ["N", 0.5304, 0.1666, -1.323, 0.0], ["N", 0.5995, 0.2509, -0.317, 0.0], ["N", 0.7619, 0.0911, -0.189, 0.02], ["N", 0.2381, 0.9089, 0.189, 0.02], ["N", 0.4005, 0.7491, 0.317, 0.0], ["N", 0.4696, 0.8334, 1.323, 0.0], ["H", 0.166, 0.0353, -2.357, 0.0], ["H", 0.0346, 0.1351, -2.039, 0.0], ["H", 0.6172, 0.9878, -1.86, 0.0], ["H", 0.1838, 0.7459, -1.178, 0.0], ["H", 0.1638, 0.5295, -0.127, 0.0], ["H", 0.8362, 0.4704, 0.127, 0.0], ["H", 0.8162, 0.2541, 1.178, 0.0], ["H", 0.3828, 0.0122, 1.86, 0.0], ["H", 0.9654, 0.8649, 2.039, 0.0], ["H", 0.834, 0.9647, 2.357, 0.0]], "relaxed_in": "r²SCAN+rVV10"}, "bulk_crystal": {"cell": {"a": 7.071, "b": 9.737, "c": 10.273, "beta": 100.68}, "sites": [["Co", "2a", 0, 0, 0], ["C", "4e", 0.2024, 0.0688, 0.273], ["C", "4e", 0.2615, 0.0258, 0.7955], ["C", "4e", 0.3103, 0.0142, 0.5138], ["C", "4e", 0.3577, 0.0369, 0.3904], ["C", "4e", 0.3622, 0.6402, 0.4217], ["C", "4e", 0.4503, 0.5221, 0.1219], ["O", "4e", 0.0103, 0.2158, 0.9964], ["O", "4e", 0.1054, 0.1764, 0.2776], ["O", "4e", 0.1819, 0.5174, 0.6808], ["N", "4e", 0.238, 0.532, 0.4076], ["N", "4e", 0.3929, 0.5451, 0.2444], ["N", "4e", 0.4598, 0.6525, 0.325], ["H", "4e", 0.0696, 0.2412, 0.4267], ["H", "4e", 0.0775, 0.2395, 0.0845], ["H", "4e", 0.1611, 0.0188, 0.5252], ["H", "4e", 0.1921, 0.1186, 0.7536], ["H", "4e", 0.3776, 0.7103, 0.5043]], "relaxed_in": "r²SCAN+rVV10", "starting_structure": "a measured one from the Crystallography Open Database"}}, "values": {"exfoliation_energy_meV_per_Å2": 19.5, "exfoliation_energy_meV_per_atom": 40, "exfoliation_energy_without_relaxing_the_layer_meV_per_Å2": 27.5, "layer_band_gap_eV": 1.66, "layer_gap_is_direct": null, "layer_least_direct_gap_within_one_spin_eV": 1.67, "layer_least_direct_gap_at": "k = (0.5, 0)", "layer_band_gap_hse06_eV": 3.89, "layer_ionisation_energy_eV": 5.0, "layer_electron_affinity_eV": 3.34, "layer_magnetic_order": "ferromagnetic", "layer_net_moment_μB_per_formula_unit": 3.0, "layer_thickness_between_outermost_nuclei_Å": 4.71, "layer_strain_when_freed_percent": {"least": -0.1, "greatest": 0.6}, "layer_spacing_in_the_crystal_Å": 4.87, "shortest_contact_between_layers_Å": 1.72}, "ground_state": {"method": "r²SCAN+rVV10", "program": "dft", "energy_above_hull_meV_per_atom": 216, "magnetic_order": "ferromagnetic", "kind_of_order_is_decided_in_this_method": false}, "notes_on_the_results": {"notes": ["The layer changes its shape when it's freed, with atoms moving by up to 1.2 Å.", "The layer's gap comes out indirect, with its valence top at Γ and its conduction bottom at k = (0.5, 0), but by under 0.1 eV, too little for the method to settle.", "In HSE06, by the DFT code, at the same positions and without spin–orbit coupling, the layer's gap is 3.89 eV. The crystal's gap in HSE06 is 3.79 eV.", "The remaining notes are on the crystal's structure and ground state.", "The magnetic order is undecided, since the lowest states are too close to rank with confidence. The spins lie 7.1 Å or more apart and hardly couple, so they would be paramagnetic at all but the lowest temperatures."]}, "run_times": {"this_property": ["r²SCAN+rVV10 single point, 12 runs (spin-polarised): from 22 s (35 atoms, 12 k-points, cell with vacuum) to 1.9 min (70 atoms, 36 k-points) on 16 vCPUs (AMD EPYC), summing to 16 min.", "r²SCAN+rVV10 relaxation in a fixed cell, 8 runs (spin-polarised): from 58 s (35 atoms, 12 k-points, cell with vacuum, 10 steps) to 5.6 min (70 atoms, 36 k-points, 13 steps) on 16 vCPUs (AMD EPYC), summing to 18 min.", "r²SCAN+rVV10 single point with band energies, 2 runs (35 atoms, 12 k-points, spin-polarised, cell with vacuum): 55 s (bands at 40 k-points) and 98 s (bands at 83 k-points) on 16 vCPUs (AMD EPYC).", "HSE06 single point with band energies, 2 runs (spin-polarised): 76 s (35 atoms, 6 k-points, bands at 4 k-points, cell with vacuum) and 89 s (70 atoms, 12 k-points, bands at 1 k-point) on 32 vCPUs (AMD EPYC).", "Together these used 11 vCPU-hours."]}}